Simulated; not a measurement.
{"formula": "Ni3Sb(PO4)4", "space_group": "Pm", "property": "electric field gradients and quadrupole couplings", "method": {"name": "r²SCAN+U (U = 2.4 eV on Ni)", "program": "our DFT code", "known_error": "In our tests on 74 crystals, none a known magnet or with a U, 83 quadrupole couplings lay typically 10% from the measured ones, but small ones can be far off, and in four salts with nearly degenerate d orbitals Fe's Mössbauer splittings were mostly 1.6 to 3 times too large."}, "notes": ["The gradients are for atoms at rest. Vzz is the tensor's principal value of largest size. A coupling is the size of eQVzz/h, for the isotope's tabulated quadrupole moment Q (Stone, IAEA, INDC(NDS)-0833, 2021). A site's number counts its element's sites in the structure's order.", "Spin–orbit coupling is left out, which can move the gradients at and beside Sb. In our tests it moved some heavy elements' by next to nothing, and Bi's in Bi₂Se₃ by over half.", "The gradients are those of the magnetic state, whose order, uneven filling of the orbitals or slight distortion can give a site a gradient or an asymmetry that the structure's symmetry forbids. Where it makes a site's atoms differ, the largest is given. An NQR line leaves out the hyperfine field of that order, which would split it.", "The remaining notes are on the crystal's structure and ground state.", "r²SCAN+U can choose the wrong magnetic order, or give one to a crystal that really has none."], "caution": "Some of these results are doubtful; see the notes after them.", "structure": {"cell": {"a": 4.767, "b": 5.727, "c": 9.745, "beta": 89.77}, "sites": [["Ni", "1a", 0, 0, 0], ["Ni", "1a", 0.3675, 0, 0.5079], ["Ni", "1b", 0.5054, 0.5, 0.9661], ["Sb", "1b", 0.8776, 0.5, 0.4506], ["P", "1a", 0.56, 0, 0.8245], ["P", "1a", 0.834, 0, 0.3103], ["P", "1b", 0.0584, 0.5, 0.1368], ["P", "1b", 0.3034, 0.5, 0.6464], ["O", "1a", 0.1396, 0, 0.3421], ["O", "1a", 0.2417, 0, 0.8429], ["O", "1a", 0.6057, 0, 0.6691], ["O", "1a", 0.7547, 0, 0.1634], ["O", "1b", 0.1372, 0.5, 0.2979], ["O", "1b", 0.2641, 0.5, 0.7954], ["O", "1b", 0.6167, 0.5, 0.6054], ["O", "1b", 0.7453, 0.5, 0.133], ["O", "2c", 0.1455, 0.2966, 0.5658], ["O", "2c", 0.2085, 0.29, 0.0701], ["O", "2c", 0.6792, 0.211, 0.3915], ["O", "2c", 0.7092, 0.21, 0.8948]], "relaxed_in": "r²SCAN+U (U = 2.4 eV on Ni)", "starting_structure": "a calculated one from the Alexandria database"}, "values": {"sites": {"Ni1": {"Vzz_1e21_V_per_m2": -2.52, "asymmetry": 0.28, "isotope": "61Ni", "quadrupole_coupling_size_MHz": 9.85, "highest_NQR_line_MHz": 4.99}, "Ni2": {"Vzz_1e21_V_per_m2": -10.4, "asymmetry": 0.07, "isotope": "61Ni", "quadrupole_coupling_size_MHz": 40.8, "highest_NQR_line_MHz": 20.4}, "Ni3": {"Vzz_1e21_V_per_m2": -4.36, "asymmetry": 0.05, "isotope": "61Ni", "quadrupole_coupling_size_MHz": 17.1, "highest_NQR_line_MHz": 8.55}, "Sb": {"Vzz_1e21_V_per_m2": 10.1, "asymmetry": 0.66, "Vzz_axis": "at 88° to its shortest bond (to O)", "isotope": "121Sb", "quadrupole_coupling_size_MHz": 132, "highest_NQR_line_MHz": 37.1}, "P1": {"Vzz_1e21_V_per_m2": -1.01, "asymmetry": 0.93}, "P2": {"Vzz_1e21_V_per_m2": -6.63, "asymmetry": 0.46}, "P3": {"Vzz_1e21_V_per_m2": 4.68, "asymmetry": 0.7}, "P4": {"Vzz_1e21_V_per_m2": -6.0, "asymmetry": 0.2}, "O1": {"Vzz_1e21_V_per_m2": 9.66, "asymmetry": 0.07, "isotope": "17O", "quadrupole_coupling_size_MHz": 5.98, "highest_NQR_line_MHz": 1.79}, "O2": {"Vzz_1e21_V_per_m2": -9.06, "asymmetry": 0.99, "isotope": "17O", "quadrupole_coupling_size_MHz": 5.61, "highest_NQR_line_MHz": 1.49}, "O3": {"Vzz_1e21_V_per_m2": 8.93, "asymmetry": 0.72, "isotope": "17O", "quadrupole_coupling_size_MHz": 5.53, "highest_NQR_line_MHz": 1.53}, "O4": {"Vzz_1e21_V_per_m2": 9.42, "asymmetry": 0.39, "isotope": "17O", "quadrupole_coupling_size_MHz": 5.83, "highest_NQR_line_MHz": 1.7}, "O5": {"Vzz_1e21_V_per_m2": 13.8, "asymmetry": 0.56, "isotope": "17O", "quadrupole_coupling_size_MHz": 8.53, "highest_NQR_line_MHz": 2.43}, "O6": {"Vzz_1e21_V_per_m2": 9.22, "asymmetry": 0.13, "isotope": "17O", "quadrupole_coupling_size_MHz": 5.71, "highest_NQR_line_MHz": 1.71}, "O7": {"Vzz_1e21_V_per_m2": 14.2, "asymmetry": 0.29, "isotope": "17O", "quadrupole_coupling_size_MHz": 8.78, "highest_NQR_line_MHz": 2.59}, "O8": {"Vzz_1e21_V_per_m2": 8.26, "asymmetry": 0.32, "isotope": "17O", "quadrupole_coupling_size_MHz": 5.11, "highest_NQR_line_MHz": 1.5}, "O9": {"Vzz_1e21_V_per_m2": -10.4, "asymmetry": 0.71, "isotope": "17O", "quadrupole_coupling_size_MHz": 6.42, "highest_NQR_line_MHz": 1.78}, "O10": {"Vzz_1e21_V_per_m2": -9.82, "asymmetry": 0.57, "isotope": "17O", "quadrupole_coupling_size_MHz": 6.08, "highest_NQR_line_MHz": 1.73}, "O11": {"Vzz_1e21_V_per_m2": 11.8, "asymmetry": 0.95, "isotope": "17O", "quadrupole_coupling_size_MHz": 7.32, "highest_NQR_line_MHz": 1.95}, "O12": {"Vzz_1e21_V_per_m2": -9.21, "asymmetry": 0.6, "isotope": "17O", "quadrupole_coupling_size_MHz": 5.7, "highest_NQR_line_MHz": 1.61}}}, "ground_state": {"method": "r²SCAN+U", "program": "our DFT code", "energy_above_hull_meV_per_atom": 101, "magnetic_order": "ferromagnetic", "kind_of_order_is_decided_in_this_method": false}, "notes_on_the_results": {"notes": ["By Löwdin's projections, Sb's p orbital along the axis of Vzz holds 0.54 electrons, and the two across it 0.56 each on average. These counts move charge from anions to cations, so they compare only between sites with like neighbours, and to about 0.03 electron. In our tests an imbalance of under 0.2 electron followed the gradient poorly.", "The gradient at Ni1, Ni2 and Ni3 is less sure than the known error says. In our repeats of gradients over 0.3 × 10²¹ V/m² that passed our other checks, our DFT code's and VASP's sizes differed by over a quarter at 17 of 48 sites of Ni and 12 of 44 of Ir, against 4% of all others.", "At Ni1, Ni2, Ni3, P1, P2, P3, P4, O1, O2, O3, O4, O5, O6, O7, O8, O9, O10, O11 and O12, a coarser mesh of k-points may change the gradient by up to a quarter, or by 0.04 × 10²¹ V/m² where it is small.", "Where the asymmetry is near 1, Vzz's sign and axis say little.", "The remaining notes are on the crystal's structure and ground state.", "The magnetic order is undecided, since the lowest states are too close to rank with confidence.", "The electrons with a U may settle in several states, and this is the lowest that a search found in this cell.", "The crystal comes out as a metal with its U, which suits insulators: a U favours moments, and an order of charges or orbitals that would open a gap can be missed."]}, "run_times": {"this_property": ["Our DFT code, r²SCAN+U single point with electric field gradients, 2 runs (24 atoms, spin-polarised): 2.4 min (336 k-points) and 4.5 min (700 k-points) on 16 vCPUs (AMD EPYC).", "Our DFT code, r²SCAN+U single point (24 atoms, 336 k-points, spin-polarised): 2.7 min on 16 vCPUs (AMD EPYC).", "Together these used 2.6 vCPU-hours."]}}